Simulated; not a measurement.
{"property": "binding energies and charge levels of a defect pair", "host": "monoclinic ZrO₂", "formula": "ZrO2", "space_group": "P2_1/c", "defect": "Ca on a site of Zr next to an interstitial H", "symbol": "Ca_Zr–H_i", "method": "The defects' values and the gaps are calculated by DFT, and not measured. The main ones are the hybrid HSE06's, with PBE0's and r²SCAN's beside them where those were obtained. The program is the DFT code, a plane-wave PAW code, at 420 eV, with one mean-value k-point in each supercell. In every functional the cell is held at r²SCAN's lattice, and the host's sites and the distances between them are r²SCAN's. At each charge r²SCAN relaxed many starts in the small cell (sites, bonds made or broken, spins and random moves), and the best of those in the main cell. HSE06 then relaxed the best few at the charges that might be stable, with further starts where a carrier might settle on one atom. PBE0, whose gap is wider, relaxed HSE06's lowest states again. Charged cells have Kumagai and Oba's correction (Phys. Rev. B 89, 195205), by our own code, with the static permittivity. Band edges are the perfect crystal's in the same functional, a hybrid's from a coarse mesh plus r²SCAN's change to a fine one, and they aren't shifted to the measured gap. As a check of the size, r²SCAN's lowest structures were relaxed again in the large cell. There is no spin–orbit coupling, dispersion term or vibrational energy. Each run's spin is collinear and fixed. Open shells with no net spin were tried only on dangling bonds in a covalent crystal, or where some moments had turned over by themselves. Holes on separate anions were mostly tried only with parallel spins, so their net spin is undecided.", "known_error": "Against 60 measured levels of pairs, most of them in Si and none a deep one in an oxide, this method's HSE06 missed by 0.09 eV on average and by at most 0.42, so close levels or spins may be in the wrong order, and 14 of the 60 came out metastable or at or beyond a band's edge. Against 18 measured binding energies HSE06 missed by 0.21 eV on average and by at most 0.74, nearly always binding too strongly. Other functionals' values weren't checked against measurements. Levels in wide-gap oxides and nitrides are probably less sure, since they move with the share of exact exchange. The large cell moved about 95% of r²SCAN's levels and bindings by 0.09 eV or less, though it tends to move a layered host's further. Searching 61 defects again, with three times the random moves, found a lower state in HSE06 for 5 of them, by 0.2 to 0.5 eV, and at 7 of 183 stable charges.", "definitions": "The two parts are nearest neighbours of their kinds of site, and an interstitial lies beside its partner or on an atom beside it. A binding energy is the separate parts' energy less the pair's, so it's positive where they attract. At a fixed charge the parts share it in the cheapest way that their counted states allow, which may leave a hole (h⁺) or an electron (e⁻) to the crystal. At a given Fermi level each has its own stable charge, and electrons come and go at that level. A neutral defect is the lowest of its neutral state and its charged ones with their carriers given to the crystal, at the band's edge or self-trapped. Each charge has the lowest sites, shape and spin that were found for it, so a level may join states on unlike sites. Levels are thermodynamic. Stable charges, structures and unlabelled values are HSE06's. A level at or just beyond an edge is of a localised state, and may lie inside the real gap, above all where HSE06's is too narrow. Another functional's values are for the same charges, from its own valence band, and may lie outside its own gap. They're left out where no such state was obtained in it, or its lowest isn't counted. A state isn't counted if a carrier has over 30% of its weight spread on the far half of the atoms, so shallow, hydrogen-like levels are missing, and such a donor or acceptor shows as charged across the gap. Nor is one in which the host breaks down at an extreme charge, by joining its anions with more holes than the parts bring or by further atoms leaving their sites, though most that have a milder charge's shape do count, as do most pairs with v_O at +2. Such states weren't searched in full. A state's energy is its cell's less the perfect cell's, with its electrons exchanged at the valence band's top and no reservoir for its atoms. Its nearest atoms are in Å from its middle. An atom's moment is the spin in its share of the cell, which can be a neighbour's dangling bond's. A small v is a vacancy.", "notes_with_values_in_HSE06_unless_they_name_another_method": ["Some of these results are doubtful; see the notes after them."], "band_gap_eV": {"HSE06": 5.21, "PBE0": 5.97, "r2SCAN": 4.16}, "binding_energies": {"at_fixed_charge": [{"reaction": "Ca_Zr(0) + H_i(+1) → Ca_Zr–H_i(+1)", "binding_eV": {"HSE06": 0.44, "PBE0": 0.44, "r2SCAN": 0.43, "r2SCAN_in_the_large_cell": 0.42}}, {"reaction": "Ca_Zr(-2) + H_i(+1) → Ca_Zr–H_i(-1)", "binding_eV": {"HSE06": 0.74, "PBE0": 0.74, "r2SCAN": 0.74, "r2SCAN_in_the_large_cell": 0.76}}, {"reaction": "Ca_Zr(-2) + H_i(-1) → Ca_Zr–H_i(-3)", "binding_eV": {"HSE06": -0.19, "PBE0": -0.18, "r2SCAN": -0.17, "r2SCAN_in_the_large_cell": -0.17}}], "by_fermi_level_in_HSE06": [{"fermi_level": "the host's own trapped hole's", "reaction": "Ca_Zr(0) + H_i(+1) → Ca_Zr–H_i(+1)", "doubt": "Undecided, since in HSE06 it would move by -1.1 eV with the rearranged states that aren't counted.", "binding_eV": {"HSE06": 0.44}}, {"fermi_level": "mid-gap", "reaction": "Ca_Zr(-2) + H_i(+1) → Ca_Zr–H_i(-1)", "binding_eV": {"HSE06": 0.74}}, {"fermi_level": "the conduction band's bottom", "reaction": "Ca_Zr(-2) + H_i(-1) → Ca_Zr–H_i(-3)", "binding_eV": {"HSE06": -0.19}}], "between_neutral_defects_in_HSE06": {"binding_eV": {"HSE06": 3.93}, "with_their_carriers_in_the_crystal": []}}, "stable_charges_in_HSE06": [1, -1, -3], "charge_transition_levels": [{"transition": "(+1/-1)", "above_valence_band_eV": {"HSE06": 1.11, "PBE0": 1.49, "r2SCAN": 0.33, "r2SCAN_in_the_large_cell": 0.33}, "below_conduction_band_in_HSE06_eV": 4.1}, {"transition": "(-1/-3)", "above_valence_band_eV": {"HSE06": 4.46, "PBE0": 4.85, "r2SCAN": 3.68, "r2SCAN_in_the_large_cell": 3.69}, "below_conduction_band_in_HSE06_eV": 0.74}], "levels_of_metastable_charges_between": [{"transition": "(+1/0)", "above_valence_band_eV": {"HSE06": 1.53}, "below_conduction_band_in_HSE06_eV": 3.68}, {"transition": "(0/-1)", "above_valence_band_eV": {"HSE06": 0.69}, "below_conduction_band_in_HSE06_eV": 4.52}, {"transition": "(-2/-3)", "above_valence_band_eV": {"HSE06": 2.81, "r2SCAN": 2.17}, "below_conduction_band_in_HSE06_eV": 2.39}], "parts_alone": {"Ca_Zr": {"stable_charges_in_HSE06": [0, -2], "charge_transition_levels": [{"transition": "(0/-2)", "above_valence_band_eV": {"HSE06": 1.26, "PBE0": 1.64, "r2SCAN": 0.49, "r2SCAN_in_the_large_cell": 0.5}, "below_conduction_band_in_HSE06_eV": 3.95}], "levels_of_metastable_charges_between": [{"transition": "(0/-1)", "above_valence_band_eV": {"HSE06": 1.67, "PBE0": 2.05, "r2SCAN": 0.75, "r2SCAN_in_the_large_cell": 0.77}, "below_conduction_band_in_HSE06_eV": 3.54}, {"transition": "(-1/-2)", "above_valence_band_eV": {"HSE06": 0.85, "PBE0": 1.23, "r2SCAN": 0.23, "r2SCAN_in_the_large_cell": 0.24}, "below_conduction_band_in_HSE06_eV": 4.36}]}, "H_i": {"stable_charges_in_HSE06": [1, -1], "charge_transition_levels": [{"transition": "(+1/-1)", "above_valence_band_eV": {"HSE06": 4.0, "PBE0": 4.39, "r2SCAN": 3.23, "r2SCAN_in_the_large_cell": 3.23}, "below_conduction_band_in_HSE06_eV": 1.21}], "levels_of_metastable_charges_between": [{"transition": "(+1/0)", "above_valence_band_eV": {"HSE06": 5.01}, "below_conduction_band_in_HSE06_eV": 0.2}, {"transition": "(0/-1)", "above_valence_band_eV": {"HSE06": 2.99}, "below_conduction_band_in_HSE06_eV": 2.22}]}}, "states": [{"method": "HSE06", "charge": 1, "stable_for_fermi_levels_eV": [0.0, 1.11], "net_spin_μB": 0, "structure": "One Ca lies on a 7-fold site of Zr, with 7 O at 2.23 to 2.46 Å and 1 H at 2.65 Å. One O lies between the sites, with 1 O at 1.44 Å, 2 Zr at 2.16 to 2.46 Å and 1 Ca at 2.46 Å. One H lies between the sites, with 1 O at 0.97 Å. A 3-fold site of O is empty, 2.05 Å from the Ca, 1.43 Å from the O and 3.65 Å from the H.", "energy_eV": {"HSE06": 2355.911}, "of_which_Kumagai_Oba_correction_eV": 0.024, "nearest_atoms": ["Ca -1.15 -0.18 0.20", "O 0.90 -1.03 -0.87", "H -0.38 2.35 0.15", "O 0.05 1.67 -0.39", "O 0.95 -1.90 -2.02", "O 0.62 4.05 0.54", "Zr 1.92 -2.83 -0.23", "O -1.90 -1.68 -1.27", "O 2.68 -1.59 1.38", "O -0.26 0.60 2.18", "O -2.31 -1.71 1.50", "O -1.76 3.69 -1.16", "O -2.75 1.12 1.31", "Zr 1.41 -0.38 2.60", "Zr 1.96 2.64 -0.19", "O -2.26 1.06 -1.50", "Zr 2.28 -0.39 -2.80", "O -2.16 3.61 1.46", "O 3.41 -1.56 -1.22", "Zr -0.69 2.15 -2.44", "O 0.21 -1.99 3.08", "O 0.06 -3.68 -0.44", "O 0.54 0.66 -3.09", "O 1.09 3.25 -2.08", "Zr -1.11 5.19 0.24", "O 2.94 1.06 -1.39"], "next_state_found": {"method": "HSE06", "higher_by_eV": {"HSE06": 0.15}, "net_spin_μB": 0, "structure": "One O lies between the sites, with 1 O at 1.44 Å, 2 Zr at 2.16 to 2.44 Å and 1 Ca at 2.49 Å. One Ca lies on a 7-fold site of Zr, with 7 O at 2.20 to 2.49 Å and 1 H at 2.25 Å. One H lies between the sites, with 1 O at 0.99 Å. A 3-fold site of O is empty, 1.45 Å from the O, 2.08 Å from the Ca and 2.55 Å from the H."}}, {"method": "HSE06", "charge": 0, "stable_for_fermi_levels_eV": null, "net_spin_μB": 1, "structure": "One H lies between the sites, with 1 O at 0.98 Å. One Ca lies on a 7-fold site of Zr, with 1 H at 2.21 Å and 7 O at 2.23 to 2.50 Å. Those two atoms are 2.21 Å apart. Its largest moments, in μB, are 0.66 on O and 0.32 on O.", "energy_eV": {"HSE06": 2357.442}, "of_which_Kumagai_Oba_correction_eV": 0}, {"method": "HSE06", "charge": -1, "stable_for_fermi_levels_eV": [1.11, 4.46], "net_spin_μB": 0, "structure": "One H lies between the sites, with 1 O at 0.98 Å. One Ca lies on a 7-fold site of Zr, with 1 H at 2.20 Å and 7 O at 2.25 to 2.39 Å. Those two atoms are 2.20 Å apart.", "energy_eV": {"HSE06": 2358.13}, "of_which_Kumagai_Oba_correction_eV": 0.132, "nearest_atoms": ["H 0.98 -0.34 -0.36", "Ca -0.98 0.34 0.36", "O 0.53 -1.20 -0.46", "O 1.08 1.23 0.54", "O -1.62 1.83 -1.21", "O -2.08 1.91 1.59", "O -2.55 -0.97 1.40", "O -0.05 -0.47 2.33", "O -1.99 -0.89 -1.42", "Zr 2.18 -2.48 -0.12", "O 3.19 -0.83 -1.36", "O 2.78 -0.94 1.28", "O 0.80 -0.46 -3.07", "Zr -0.42 -1.94 -2.36"], "next_state_found": {"method": "HSE06", "higher_by_eV": {"HSE06": 0.03}, "net_spin_μB": 0, "structure": "One Ca lies on a 7-fold site of Zr, with 7 O at 2.20 to 2.43 Å and 1 H at 2.64 Å. One H lies between the sites, with 1 O at 0.97 Å. Those two atoms are 2.64 Å apart."}}, {"method": "HSE06", "charge": -2, "stable_for_fermi_levels_eV": null, "net_spin_μB": 1, "structure": "One Ca lies on a 7-fold site of Zr, with 7 O at 2.22 to 2.40 Å and 1 H at 2.62 Å. One H lies between the sites, with 1 O at 1.75 Å. Those two atoms are 2.62 Å apart. Its largest moments, in μB, are 0.58 on H and 0.16 on O.", "energy_eV": {"HSE06": 2364.241}, "of_which_Kumagai_Oba_correction_eV": 0.416}, {"method": "HSE06", "charge": -3, "stable_for_fermi_levels_eV": [4.46, 5.21], "net_spin_μB": 0, "structure": "One Ca lies on a 7-fold site of Zr, with 7 O at 2.23 to 2.44 Å. One H lies between the sites, with 2 Zr at 2.03 Å and 4 O at 2.21 to 2.27 Å. Those two atoms are 2.97 Å apart.", "energy_eV": {"HSE06": 2367.056}, "of_which_Kumagai_Oba_correction_eV": 0.823, "nearest_atoms": ["Ca 1.38 -0.22 -0.49", "H -1.38 0.22 0.49", "Zr -1.92 0.16 2.45", "Zr -1.47 2.19 -0.02", "O -3.28 1.26 0.96", "O -2.70 -1.42 1.18", "O 0.19 -1.95 0.27", "O -0.19 1.23 -1.15", "O -0.81 1.83 1.97", "O 2.14 1.31 1.02", "O 0.57 -1.03 -2.50", "O 3.07 -1.48 -1.57", "O 2.64 1.37 -1.78", "O 2.62 -1.41 1.24", "Zr -3.71 -0.29 -0.46", "O -2.18 -1.42 -1.47", "O -2.70 1.21 -1.70", "O -0.21 -0.94 2.82"], "next_state_found": {"method": "HSE06", "higher_by_eV": {"HSE06": 0.04}, "net_spin_μB": 0, "structure": "One Ca lies on a 7-fold site of Zr, with 7 O at 2.22 to 2.41 Å. One H lies between the sites, with 2 Zr at 2.01 to 2.04 Å and 4 O at 2.16 to 2.27 Å. Those two atoms are 3.11 Å apart."}}], "search": {"charges_tried": [-5, -4, -3, -2, -1, 0, 1, 2], "r2SCAN_relaxations_in_the_small_cell": 450, "r2SCAN_relaxations_in_the_main_cell": 44, "HSE06_relaxations": 27}, "host_crystal": {"lattice": "relaxed in r²SCAN", "primitive_cell_Å": ["5.1540 0.0000 -0.0098", "0.0000 5.2256 0.0000", "-0.8618 0.0000 5.2606"], "atoms_Å": ["Zr 0.9036 0.2201 1.5249", "Zr 3.3885 5.0055 3.7259", "Zr 3.8195 2.8328 1.0956", "Zr 0.4727 2.3927 4.1552", "O -0.1904 3.8812 2.7459", "O 4.4826 1.3444 2.5049", "O 4.0516 1.2684 5.1352", "O 0.2405 3.9572 0.1156", "O 1.6574 0.8734 3.4432", "O 2.6348 4.3522 1.8076", "O 2.2039 3.4861 4.4379", "O 2.0883 1.7394 0.8129"], "static_permittivity_in_r2SCAN_xx_yy_zz": [22.5, 21.0, 16.8], "supercells": {"small": {"atoms": 72, "nearest_image_Å": 9.6}, "main": {"atoms": 144, "nearest_image_Å": 12.5, "matrix": [[-1, -2, -1], [1, -2, 1], [-2, 1, 1]], "k_point": [0.23, -0.23, 0.208]}, "large": {"atoms": 288, "nearest_image_Å": 16}}}, "notes_on_the_results": {"notes_with_values_in_HSE06_unless_they_name_another_method": ["Ca_Zr–H_i(+1) has more of the host's atoms off their sites than at -1, so its further carriers may be held by the rearranged host as much as by the defect.", "Ca_Zr–H_i(+2) has a state in which atoms of the host have joined or left their sites to take the further holes, which isn't counted. It would lie under the less positive charges for a Fermi level below 0.36 eV.", "Ca_Zr(0) has more of the host's atoms off their sites than at -2, so its further carriers may be held by the rearranged host as much as by the defect.", "Ca_Zr(+1) has a state in which atoms of the host have joined or left their sites to take the further holes, which isn't counted. It would lie under the less positive charges for a Fermi level below 0.85 eV.", "Ca_Zr(+2) has a state in which atoms of the host have joined or left their sites to take the further holes, which isn't counted. It would lie under the less positive charges for a Fermi level below 0.83 eV.", "In HSE06 the host traps a hole by itself, 0.17 eV from the band's edge, so a further one that a defect holds no more than 0.05 eV deeper isn't counted."]}, "run_times": ["search of many r²SCAN relaxations, four at a time, in the small cell, 12 runs (72 to 73 atoms): 397 to 1,576 s each on 16 vCPUs (AMD EPYC, Intel Xeon).", "r²SCAN relaxation, in the main cell, 45 runs: 39 to 351 s each on 8 vCPUs (AMD EPYC, Intel Xeon).", "HSE06 band edges, in the primitive cell (12 atoms): 15 s on 32 vCPUs (AMD EPYC).", "r²SCAN band edges, in the primitive cell, 2 runs (12 atoms): 4 to 33 s each on 32 vCPUs (AMD EPYC).", "HSE06 relaxation, in the main cell, 28 runs: 6 to 29 s each on one H100.", "HSE06 relaxation, in the main cell, which ended unfinished: 34 s on one H100.", "r²SCAN relaxation, in the large cell, 4 runs: 4 to 7 s each on one H100.", "PBE0 relaxation, in the main cell, 4 runs: 5 to 7 s each on one H100.", "PBE0 band edges, in the primitive cell (12 atoms): 13 s on 32 vCPUs (AMD EPYC)."]}